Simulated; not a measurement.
{"title": "Diffusion of Ir through Ta₂AlC, by Al vacancies", "series": ["Guests in Ta₂AlC, on the Al site", "Ir in conducting carbides, on a metal's site"], "method": "Plane-wave PAW DFT in our DFT code, in a neutral periodic cell of the ideal crystal, of fixed size, at 0 K, with no zero-point energy or spin–orbit coupling. The learned potential PET-OMat-S 1.0 proposed starting structures, and gives none of the values. r²SCAN relaxed them with quicker settings: a 2×2×2 k-mesh, a smearing of 0.2 eV, coarser grids, larger cores for a host's late metals, and plane waves that fade out around 390 eV. r²SCAN's energies are single points at those structures, on a 6×6×5 mesh (interpolated from a coarser one) with that cutoff at 570 eV and a search for lower electronic and magnetic states, and are extrapolated from a smearing of 0.1 eV to none. PBEsol, RPBE and optB86b-vdW gave single points on the coarse mesh, with spin only where r²SCAN has moments and with those structures stretched to each one's own lattice, and take r²SCAN's correction for the mesh. Tantalum has 13 valence electrons.", "search": "The potential found 11 forms and tried 53 paths between them. r²SCAN then made 16 relaxations, screened the saddles that could matter by single points, and made 14 climbing-image elastic bands, from bent starts. No saddle's vibrations were calculated. The search allows one vacancy, within 6.1 Å of the guest, and at most one host atom on a wrong site, so it leaves out clusters of vacancies. This is diffusion through the perfect lattice, while in a real film grain boundaries are often much faster.", "definitions": "The migration barrier is the highest saddle of the lowest path found on which the guest can travel without end, over the defect's lowest form. The pair has to travel as a whole, so the vacancy must also get round the guest, or leave it and come back. A binding energy is positive where the two attract. The activation energies are the highest saddle over the lone guest on its site, with and without the cost of making the vacancy, and hold at low temperature while few guests are paired. But where a vacancy costs less than the binding energy, most guests on these sites are paired in equilibrium, so the one with equilibrium vacancies counts from the pair, and equals the migration barrier. Clusters aren't allowed for. A guest that prefers another sort of site has to pay that difference too. A removed host atom joins its own pure element (body-centred cubic Ta; face-centred cubic Al; diamond), so energies for different sites aren't for one equilibrium. A relaxation volume is by how much the defect would swell the crystal at a fixed shape (which the bulk modulus also assumes), and directions are on the conventional cell's three axes.", "known_errors": "Against measurements, the main method's activation energies with equilibrium vacancies, taken at a pure element's chemical potential or midway between the two and not at these records' narrower limits, were 51% off on average (2.25 eV, and at worst 101% too high, for Mo in MoSi₂) for 10 cases in TiC, ZrC, NbC, NiAl, MoSi₂, TiSi₂, CoSi₂ and TiN, and 9 were too high. That misses our mark for the values. The other functionals erred alike. The cell's size and the search's limits explain a part. The rest, which wasn't tested, is probably that real samples are off stoichiometry, and diffuse by clusters of defects or along boundaries. So diffusion in a real film may be many decades faster. The barrier wasn't checked apart from the other terms. In tests, a final mesh 1.6 times as dense moved 9 barriers by 0.01 eV on average (0.4% of their size, and 0.03 eV at most), and 21 vacancies' formation energies by 0.03 eV on average (1.4% of their size, and 0.13 eV at most). Cells of twice the size moved 14 barriers by 0.09 eV on average (3.0% of their size, and 0.39 eV at most), and 12 vacancies' formation energies by 0.07 eV on average (2.3% of their size, and 0.29 eV at most). VASP in our DFT code's place moved 7 barriers by 0.01 eV on average (0.3% of their size, and 0.02 eV at most), and 4 vacancies' formation energies by 0.01 eV on average (0.3% of their size, and 0.02 eV at most). The search can miss a lower path or form. Of 53 routes that a test searched again, twice as hard and with other potentials, 4 ended with a saddle or a resting form over 0.1 eV lower, and 2 with one that much higher, by up to 23% of the barrier. Binding energies are less sure in proportion. The denser mesh moved 7 of them by 0.03 eV on average (9% of their size, and 0.06 eV at most), and the larger cells moved 10 by 0.04 eV (10%, and 0.14 eV at most).", "host": {"name": "Ta₂AlC", "structure": "layered MAX phase", "space_group": "P6_3/mmc (194)", "r²SCAN lattice constants, Å": [3.076, 3.076, 13.93], "r²SCAN bulk modulus, GPa": 205, "supercell": "128 sites, at least 12.3 Å from their images", "formation energy, eV per atom": {"r²SCAN": -0.62, "PBEsol": -0.58, "RPBE": -0.56, "optB86b-vdW": -0.57}, "r²SCAN mean Bader charges, e": {"Ta": 1.03, "Al": -0.08, "C": -1.97}}, "values": {"migration barrier, eV": {"r²SCAN": 0.94, "PBEsol": 0.85, "RPBE": 0.8, "optB86b-vdW": 0.82}, "vacancy's formation energy, eV": {"against pure Al": {"r²SCAN": 2.94, "PBEsol": 3.01, "RPBE": 2.71, "optB86b-vdW": 2.92}}, "activation energy with equilibrium vacancies, eV": {"against pure Al": {"r²SCAN": 3.93, "PBEsol": 3.89, "RPBE": 3.56, "optB86b-vdW": 3.77}}, "binding energy of the lowest pair, eV": {"r²SCAN": -0.04, "PBEsol": -0.03, "RPBE": -0.05, "optB86b-vdW": -0.04}, "activation energy at a fixed concentration of vacancies, eV": {"r²SCAN": 0.98, "PBEsol": 0.88, "RPBE": 0.85, "optB86b-vdW": 0.86}, "r²SCAN binding energy of a pair 5.33 Å apart, eV": -0.12, "the path's highest hop that moves the guest": {"in which": "the guest moves 2.76 Å", "its top over the lowest pair, eV": {"r²SCAN": 0.94, "PBEsol": 0.85, "RPBE": 0.8, "optB86b-vdW": 0.82}}, "directions": "That barrier is for travel within the (0 0 1) plane or any equivalent. No way in all three dimensions was established. A vacancy that goes further than 6.1 Å from the guest wasn't tried, and might open more directions at that barrier.", "agreement": "r²SCAN, PBEsol, RPBE and optB86b-vdW put the migration barrier from 0.80 to 0.94 eV, a spread of 15% of r²SCAN's value."}, "rates": {"about": "Each is log₁₀ of a rate in s⁻¹, as ν exp(−E/kT) with that functional's energy. ν is 1.7 THz, the frequency in a sine-shaped well of the limiting hop's r²SCAN height, length and mass. That leaves out the entropy and the number of equivalent hops, which can add two or more decades, and an error of 0.1 eV is 0.75 decades at 400 °C.", "one pair's passages over the highest saddle": {"100 °C": {"r²SCAN": -0.4, "PBEsol": 0.8, "RPBE": 1.4, "optB86b-vdW": 1.2}, "400 °C": {"r²SCAN": 5.2, "PBEsol": 5.9, "RPBE": 6.2, "optB86b-vdW": 6.1}, "800 °C": {"r²SCAN": 7.8, "PBEsol": 8.3, "RPBE": 8.5, "optB86b-vdW": 8.4}}}, "the lowest form, in r²SCAN": {"form": "The guest is on a site of Al, 0.66 Å from its centre. Empty site: Al (3.2 Å from the guest).", "guest's nearest atoms' distances, Å": {"Al": [2.54, 2.58, 2.98], "Ta": [2.72, 2.72, 2.73, 2.73, 3.25, 3.25]}, "guest's moment, μB": 0.0, "relaxation volume, Å³": 0.2, "atoms around the guest (x y z from it, Å)": "Al 0.98 -2.34 0.00; Al 2.54 0.43 0.00; Ta -0.55 -1.42 2.26; Ta -0.55 -1.42 -2.26; Ta 0.99 1.28 -2.20; Ta 0.99 1.28 2.20; Al -2.07 -2.15 0.00; Ta -2.06 1.24 -2.18; Ta -2.06 1.25 2.18"}, "the highest saddle, in r²SCAN": {"on a hop in which": "the guest moves 2.76 Å", "guest's nearest atoms' distances, Å": {"Al": [2.47, 2.83], "Ta": [2.58, 2.58, 3.03, 3.03, 3.03, 3.03]}, "guest's moment, μB": 0.0, "relaxation volume, Å³": 0.7, "atoms around the guest (x y z from it, Å)": "Al -2.13 1.26 0.00; Ta 1.07 -0.61 2.27; Ta 1.07 -0.61 -2.27; Al 2.45 -1.40 0.00; Ta -1.98 -0.60 2.21; Ta -1.98 -0.60 -2.21; Ta -0.46 2.03 2.21; Ta -0.46 2.03 -2.21"}, "path": {"about": "Energies here are r²SCAN's with the quicker settings, over form A, which is the lowest with the final ones. These hops can be repeated without end, and each round advances the guest by 2.66 Å along [2 1 0] on average.", "forms": {"A": {"energy, eV": 0.0, "form": "The guest is on a site of Al, 0.66 Å from its centre. Empty site: Al (3.2 Å from the guest)."}, "B": {"energy, eV": 0.07, "form": "The guest is on a site of Al, 0.57 Å from its centre. Empty site: Al (5.1 Å from the guest)."}, "C": {"energy, eV": 0.18, "form": "The guest is on a site of Al, 0.6 Å from its centre. Empty site: Al (2.6 Å from the guest)."}}, "hops": [{"from": "A", "to": "B", "in which": "an atom of Al moves 3.11 Å, an atom of Al moves 2.96 Å and the guest moves 1.05 Å", "top, eV": 0.69}, {"from": "B", "to": "C", "in which": "an atom of Al moves 2.88 Å", "top, eV": 0.84}, {"from": "C", "to": "A", "in which": "the guest moves 2.76 Å", "top, eV": 0.91}]}, "run_times": ["r²SCAN relaxation of the perfect supercell, in our DFT code (128 atoms): 80 s on 16 vCPUs (AMD EPYC).", "r²SCAN single points at the full cutoff, on the fine mesh with a search for lower electronic states, and on the coarse mesh, in our DFT code, 8 runs (127 to 128 atoms): 40 to 46 s each on one H100.", "single points in PBEsol, RPBE, optB86b-vdW, in our DFT code, 4 runs (127 to 128 atoms): 13 to 38 s each on one H100.", "relaxations of a reference crystal or molecule in each functional, in our DFT code, 10 runs (1 to 8 atoms): 6 to 70 s each on 8 vCPUs (AMD EPYC, AMD EPYC 9755).", "a search for forms and paths with the learned potential PET-OMat-S 1.0, which only proposes structures (127 atoms): 491 s on 8 vCPUs (Intel Xeon).", "a stretch of the search for the lowest path, which is many r²SCAN relaxations and elastic bands, in our DFT code (127 atoms): 357 s on one H100.", "a search for single sites' forms with the learned potential PET-OMat-S 1.0, which only proposes structures, 2 runs (127 to 128 atoms): 85 to 206 s each on 4 vCPUs (AMD EPYC).", "r²SCAN relaxations of one site, in our DFT code, 2 runs (127 to 128 atoms): 257 to 458 s each on 8 vCPUs (AMD EPYC, AMD EPYC 9755)."]}